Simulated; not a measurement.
{"formula": "K3TlBr6", "space_group": "P2_1/c", "property": "refractive index and optical absorption", "method": {"name": "r²SCAN+rVV10 by independent particles, moved to HSE06's gap, without excitons, local fields, phonons or spin–orbit coupling", "program": "dft", "known_error": "In our tests on 54 crystals with direct gaps over 1.2 eV, it missed the refractive index measured below the gap by 3% on average, while Abbe numbers were about a quarter too high, and absorption near the edge was often only half the measured."}, "notes": ["If p, d or f levels of Tl form a band edge, spin–orbit coupling mixes them, which can brighten a weak or forbidden transition, though not one that parity forbids, and can shrink the spread between polarisations.", "The onsets share the error of HSE06's gap. In our tests on 150 semiconductors to which it gave 1 to 4 eV, HSE06 missed the measured gap by 0.3 eV on average, and was up to about 1 eV too narrow in ionic ones.", "The remaining notes are on the crystal's structure and ground state.", "The gap of a halide in r²SCAN+rVV10 is typically 25 to 35% too narrow, by our tests."], "caution": "Some of these results are doubtful; see the notes after them.", "structure": {"cell": {"a": 7.476, "b": 8.321, "c": 13.072, "beta": 123.1}, "sites": [["K", "2a", 0, 0, 0], ["K", "4e", 0.2073, 0.0967, 0.7488], ["Tl", "2d", 0.5, 0, 0.5], ["Br", "4e", 0.1378, 0.1664, 0.4432], ["Br", "4e", 0.2745, 0.7108, 0.4288], ["Br", "4e", 0.4067, 0.05, 0.2682]], "relaxed_in": "r²SCAN+rVV10", "starting_structure": "a calculated one from the Alexandria database"}, "values": {"refractive_index_at_long_wavelengths": 1.84, "electronic_permittivity": 3.39, "refractive_index_at_589_nm": 1.93, "refractive_index_at_589_nm_by_polarisation": {"along b": 1.92, "nearly perpendicular to the bc plane": 1.92, "at 7° from c": 1.94}, "birefringence_at_long_wavelengths": 0.01, "birefringence_at_589_nm": 0.019, "abbe_number": 10, "onset_of_direct_absorption_at_1_per_μm_eV": 3.0, "onset_above_band_gap_eV": 0.09, "onset_of_direct_absorption_at_10_per_μm_eV": 3.12, "direct_absorption_at_589_nm_per_μm": 0, "efficiency_of_an_ideal_solar_cell_0.5_μm_thick_by_direct_absorption_percent": 4.5}, "ground_state": {"method": "r²SCAN+rVV10", "program": "dft", "energy_above_hull_meV_per_atom": 4, "magnetic_order": "none"}, "notes_on_the_results": {"notes": ["Every transition is moved up by 0.70 eV, which makes the least direct gap 2.97 eV, as in HSE06. The band gap in HSE06 is 2.92 eV, and without phonons nothing is absorbed between the two.", "The transition across r²SCAN+rVV10's least direct gap, at Γ, is weak: its Kane energy 2|p|²/m is 0.86 eV, as a mean over polarisations. That is summed over the 2 transitions within about 0.03 eV of the lowest. The first transition at that point whose mean Kane energy is 1 eV or more lies 0.12 eV higher.", "Some polarisation reaches 1 per μm at 2.98 eV, and at 3.09 eV all of them do, a spread of 0.10 eV. The first polarisation lies at 19° from c and the last along b, 90° apart.", "Up to 10 eV, the mean ε₂, smoothed by 0.1 eV, has peaks of 2.0 at 3.3 eV, 7.8 at 5.1 eV and 6.3 at 8.0 eV.", "Sunlight (AM1.5G) offers 2.3 mA/cm² above the band gap of 2.92 eV, of which a film 500 nm thick on a mirror, with no reflection at its front, absorbs 1.9 by direct transitions. With only the radiative loss of a perfect absorber with that gap, a film's efficiency would be 4.5%.", "Spin–orbit coupling, which is left out, narrows the least direct gap by 0.13 eV, and may move the onsets by as much.", "The remaining notes are on the crystal's structure and ground state.", "Learned potentials relaxed some other structures of this formula and put them higher, and DFT didn't calculate them, so one may still be lower."]}, "run_times": {"this_property": ["HSE06 single point with band energies (20 atoms, 18 k-points, bands at 9 k-points): 39 s on 32 vCPUs (Intel Xeon).", "r²SCAN+rVV10 single point with independent-particle optics (20 atoms, 24 k-points, 12-point k-mesh for the optics, 199 bands, k·p interpolation between the k-points): 93 s on 4 vCPUs (Intel Xeon).", "r²SCAN+rVV10 single point with independent-particle optics (20 atoms, 24 k-points, 1 k-point for the optics, 40 empty bands): 14 s on 16 vCPUs (AMD EPYC).", "Together these used 31 vCPU-minutes."]}}